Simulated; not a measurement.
{"series": "Exchange of OEt in Nb(OEt)5 with a co-reactant, in the gas", "what_changes": "the co-reactant", "about": "These values are gathered from the members' own records, and the series may have further members that aren't given here. A pair of members is compared in the methods that have both. The methods disagree on it if two put it in opposite orders, each by more than any stated margin, and it's otherwise too close to tell if one is within that margin. Signs are counted likewise. A percentage is null where the mean size is within the margin. Agreement between methods doesn't show that they're right.", "quantities": [{"quantity": "the reaction's enthalpy at 298 K, in kJ/mol", "methods_and_checks": ["Single points, in Gaussian bases, on PBE0-D3(BJ) structures, with shared vibrational and spin–orbit terms. CCSD(T) is in a triple-zeta basis, with MP2's correction to quadruple zeta. A member may never have been made. The check that follows covers only the members that are marked as within it. On 30 measured exchange enthalpies (nearly all the mean, per ligand, of replacing all of a centre's halides, methyls or hydrides with HF or water), ωB97M-V is off by a mean of 5 kJ/mol (11%), and passes the marks that were set beforehand."], "members": [{"member": "H2, which leaves H on the centre and gives H–OEt", "ωB97M-V": 111.9, "PBE0-D3(BJ)": 106.6, "r²SCAN-D4": 123.1, "ωB97M(2)": 117.8, "CCSD(T)": 117.8}, {"member": "SiH4, which leaves H on the centre and gives SiH3–OEt", "ωB97M-V": 37.4, "PBE0-D3(BJ)": 39.8, "r²SCAN-D4": 45.9, "ωB97M(2)": 43.1, "CCSD(T)": 40.7}, {"member": "HF, which leaves F on the centre and gives H–OEt", "ωB97M-V": -44.3, "PBE0-D3(BJ)": -41.4, "r²SCAN-D4": -45.9, "ωB97M(2)": -40.4, "CCSD(T)": -33.0}, {"member": "NH3, which leaves NH2 on the centre and gives H–OEt", "ωB97M-V": 50.2, "PBE0-D3(BJ)": 47.0, "r²SCAN-D4": 53.2, "ωB97M(2)": 53.3, "CCSD(T)": 51.5}, {"member": "H2O, which leaves OH on the centre and gives H–OEt", "ωB97M-V": 9.9, "PBE0-D3(BJ)": 8.7, "r²SCAN-D4": 7.9, "ωB97M(2)": 11.7, "CCSD(T)": 14.4}], "agreement": {"margin": 4.0, "all methods": {"on_each_member's_sign": {"agree": 5, "disagree": 0}, "on_each_pair's_order": {"agree": 10, "disagree": 0}}, "PBE0-D3(BJ) against ωB97M-V": {"on_each_member's_sign": {"agree": 5, "disagree": 0}, "on_each_pair's_order": {"agree": 10, "disagree": 0}, "mean_difference": -0.88, "mean_absolute_difference_as_percent_of_the_mean_size": 5.9, "mean_absolute_difference_in_changes_between_members_as_percent_of_their_mean_size": 6.2}, "r²SCAN-D4 against ωB97M-V": {"on_each_member's_sign": {"agree": 5, "disagree": 0}, "on_each_pair's_order": {"agree": 10, "disagree": 0}, "mean_difference": 3.82, "mean_absolute_difference_as_percent_of_the_mean_size": 10.4, "mean_absolute_difference_in_changes_between_members_as_percent_of_their_mean_size": 10.3}, "ωB97M(2) against ωB97M-V": {"on_each_member's_sign": {"agree": 5, "disagree": 0}, "on_each_pair's_order": {"agree": 10, "disagree": 0}, "mean_difference": 4.08, "mean_absolute_difference_as_percent_of_the_mean_size": 8.0, "mean_absolute_difference_in_changes_between_members_as_percent_of_their_mean_size": 3.1}, "CCSD(T) against ωB97M-V": {"on_each_member's_sign": {"agree": 5, "disagree": 0}, "on_each_pair's_order": {"agree": 10, "disagree": 0}, "mean_difference": 5.26, "mean_absolute_difference_as_percent_of_the_mean_size": 10.4, "mean_absolute_difference_in_changes_between_members_as_percent_of_their_mean_size": 6.4}}}, {"quantity": "the saddle point's enthalpy over the separate reactants at 298 K, in kJ/mol", "methods_and_checks": ["Single points, in Gaussian bases, on PBE0-D3(BJ) structures, with shared vibrational and spin–orbit terms. CCSD(T) is in a triple-zeta basis, with MP2's correction to quadruple zeta. A member may never have been made. The check that follows covers only the members that are marked as within it. A check on 9 measured activation energies (of β-hydride elimination from alkyls of B, Al and Ga, and of the decay of SiH4, Si2H6 and GeH4) missed its marks, as only 5 gave a saddle in PBE0. With ωB97M-V added for such saddles, 9 of the same cases give one, and ωB97M-V is off by a mean of 10 kJ/mol (6.3%), and most on Si2H6, whose saddle lies under its products. Its changes between like molecules are 83% off, and too few are clear for a verdict. Any complex of the two reactants isn't calculated here. Where a Lewis acid meets a base such as NH3 or H2O, the barrier from their complex can be higher by 100 kJ/mol or more."], "members": [{"member": "H2, which leaves H on the centre and gives H–OEt", "note": "In enthalpy the saddle lies below the separate products, so parting those takes more than this barrier.", "ωB97M-V": 110.1, "PBE0-D3(BJ)": 99.2, "r²SCAN-D4": 100.6, "ωB97M(2)": 110.4, "CCSD(T)": 110.1}, {"member": "SiH4, which leaves H on the centre and gives SiH3–OEt", "note": "In enthalpy the saddle lies below the separate products, so parting those takes more than this barrier. ", "ωB97M-V": 24.6, "PBE0-D3(BJ)": 18.8, "r²SCAN-D4": 24.6, "ωB97M(2)": 26.3}, {"member": "NH3, which leaves NH2 on the centre and gives H–OEt", "note": "In enthalpy the saddle lies below the separate products, so parting those takes more than this barrier.", "ωB97M-V": 17.5, "PBE0-D3(BJ)": 12.3, "r²SCAN-D4": 10.6, "ωB97M(2)": 19.5}, {"member": "H2O, which leaves OH on the centre and gives H–OEt", "note": "The saddle lies below the separate reactants, which first bind to each other. In enthalpy the saddle lies below the separate products, so parting those takes more than this barrier.", "ωB97M-V": -18.9, "PBE0-D3(BJ)": -19.1, "r²SCAN-D4": -27.8, "ωB97M(2)": -17.5}], "agreement": {"margin": 4.0, "all methods": {"on_each_member's_sign": {"agree": 4, "disagree": 0}, "on_each_pair's_order": {"agree": 6, "disagree": 0}}, "PBE0-D3(BJ) against ωB97M-V": {"on_each_member's_sign": {"agree": 4, "disagree": 0}, "on_each_pair's_order": {"agree": 6, "disagree": 0}, "mean_difference": -5.52, "mean_absolute_difference_as_percent_of_the_mean_size": 12.9, "mean_absolute_difference_in_changes_between_members_as_percent_of_their_mean_size": 8.3}, "r²SCAN-D4 against ωB97M-V": {"on_each_member's_sign": {"agree": 4, "disagree": 0}, "on_each_pair's_order": {"agree": 6, "disagree": 0}, "mean_difference": -6.33, "mean_absolute_difference_as_percent_of_the_mean_size": 14.8, "mean_absolute_difference_in_changes_between_members_as_percent_of_their_mean_size": 7.7}, "ωB97M(2) against ωB97M-V": {"on_each_member's_sign": {"agree": 4, "disagree": 0}, "on_each_pair's_order": {"agree": 6, "disagree": 0}, "mean_difference": 1.35, "mean_absolute_difference_as_percent_of_the_mean_size": 3.2, "mean_absolute_difference_in_changes_between_members_as_percent_of_their_mean_size": 1.4}}}]}